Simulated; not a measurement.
{"formula": "Ag3O", "space_group": "P-31m", "property": "electric field gradients and quadrupole couplings", "method": {"name": "r²SCAN", "program": "dft", "known_error": "In our tests on 74 crystals, 83 quadrupole couplings of various elements lay typically 10% from the measured ones, and within 25% four times in five, though small ones can be far off."}, "notes": ["The gradients are for atoms at rest. Vzz is the tensor's principal value of largest size. A coupling is the size of eQVzz/h, for the isotope's tabulated quadrupole moment Q (Stone, IAEA, INDC(NDS)-0833, 2021).", "The remaining notes are on the crystal's structure and ground state.", "r²SCAN puts Cu's and Ag's filled d levels too high, so such a compound's gap is typically 0.6 to 1.1 eV too narrow, and can close."], "caution": "Some of these results are doubtful; see the notes after them.", "values": {"sites": {"Ag": {"Vzz_1e21_V_per_m2": 9.98, "asymmetry": 0.59}, "O": {"Vzz_1e21_V_per_m2": 2.96, "asymmetry": 0.0, "Vzz_axis": "along c", "isotope": "17O", "quadrupole_coupling_size_MHz": 1.83, "highest_NQR_line_MHz": 0.55}}}, "structure": {"cell": {"a": 5.321, "c": 4.973}, "sites": [["Ag", "6k", 0.3113, 0, 0.2795], ["O", "2c", "1/3", "2/3", 0]], "relaxed_in": "r²SCAN", "starting_structure": "a measured one from the Crystallography Open Database"}, "ground_state": {"method": "r²SCAN", "program": "dft", "energy_above_hull_meV_per_atom": 0, "magnetic_order": "none"}, "notes_on_the_results": {"notes": ["By Löwdin's projections, O's p orbital along the axis of Vzz holds 1.68 electrons, and the two across it 1.73 each on average. These counts move charge from anions to cations, so they compare only between sites with like neighbours, and to about 0.03 electron. So small an imbalance says little about the gradient.", "At Ag, a coarser mesh of k-points may change the gradient by up to a quarter, or by 0.04 × 10²¹ V/m² where it is small."]}, "run_times": {"this_property": ["r²SCAN single point with electric field gradients, 2 runs (8 atoms): 6 s (1,872 k-points) and 13 s (4,116 k-points) on 16 vCPUs (AMD EPYC).", "r²SCAN single point (8 atoms, 10×10×10 k-mesh): 11 s on 4 vCPUs (AMD EPYC).", "Together these used 5.8 vCPU-minutes."]}}